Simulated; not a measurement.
{"formula": "CaLa2CoSn", "space_group": "P4/mmm", "property": "electric field gradients and quadrupole couplings", "method": {"name": "r²SCAN", "program": "dft", "known_error": "In our tests on 74 crystals, 83 quadrupole couplings of various elements lay typically 10% from the measured ones, and within 25% four times in five, though small ones can be far off."}, "notes": ["The gradients are for atoms at rest. Vzz is the tensor's principal value of largest size. A coupling is the size of eQVzz/h, for the isotope's tabulated quadrupole moment Q (Stone, IAEA, INDC(NDS)-0833, 2021).", "Spin–orbit coupling is left out, which can move the gradients at and beside Sn. In our tests it moved some heavy elements' by next to nothing, and Bi's in Bi₂Se₃ by over half.", "The remaining notes are on the crystal's structure and ground state.", "r²SCAN puts the magnetic metals Cr, Fe and Co too low in energy beside many of their compounds, so one that has been made can seem unstable, most of all where that element is among its competing phases."], "caution": "Some of these results are doubtful; see the notes after them.", "structure": {"cell": {"a": 5.154, "c": 5.411}, "sites": [["Ca", "1a", 0, 0, 0], ["La", "2e", 0, 0.5, 0.5], ["Co", "1b", 0, 0, 0.5], ["Sn", "1c", 0.5, 0.5, 0]], "relaxed_in": "r²SCAN", "starting_structure": "a calculated one from the Alexandria database"}, "values": {"sites": {"Ca": {"Vzz_1e21_V_per_m2": -3.66, "asymmetry": 0.0, "isotope": "43Ca", "quadrupole_coupling_size_MHz": 3.61, "highest_NQR_line_MHz": 0.773}, "La": {"Vzz_1e21_V_per_m2": 21.1, "asymmetry": 0.42, "isotope": "139La", "quadrupole_coupling_size_MHz": 105, "highest_NQR_line_MHz": 22.1}, "Co": {"Vzz_1e21_V_per_m2": -8.29, "asymmetry": 0.0, "Vzz_axis": "along c (towards a neighbouring Ca)", "isotope": "59Co", "quadrupole_coupling_size_MHz": 84.1, "highest_NQR_line_MHz": 18.0}, "Sn": {"Vzz_1e21_V_per_m2": 1.95, "asymmetry": 0.0}}}, "ground_state": {"method": "r²SCAN", "program": "dft", "energy_above_hull_meV_per_atom": 128, "magnetic_order": "none"}, "notes_on_the_results": {"notes": ["By Löwdin's projections, Co's d orbitals hold 8.07 electrons, and dxy + dx²−y² − (dxz + dyz)/2 − dz² is −0.19, with z along the axis of Vzz. These counts move charge from anions to cations, so they compare only between sites with like neighbours, and to about 0.03 electron. A positive imbalance makes Vzz more positive, but uneven p orbitals, which aren't counted, often outweigh it.", "At Ca, La and Sn, a coarser mesh of k-points may change the gradient by up to a quarter, or by 0.04 × 10²¹ V/m² where it is small."]}, "run_times": {"this_property": ["r²SCAN single point with electric field gradients, 2 runs (5 atoms): 47 s (1,296 k-points) and 83 s (2,662 k-points) on 4 vCPUs (Intel Xeon).", "r²SCAN single point (5 atoms, 588 k-points): 22 s on 4 vCPUs (Intel Xeon).", "Together these used 10 vCPU-minutes."]}}